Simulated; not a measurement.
{"formula": "Tl4CrBr7", "space_group": "C2/m", "property": "orbital make-up of the electronic states", "method": {"name": "r²SCAN+U+rVV10 (U = 1 eV on Cr), with Löwdin's projections of the states", "program": "our DFT code", "known_error": "In our tests on eleven compounds of Cr to Ni, VASP's U, which acts on other orbitals than our DFT code's, gave the d states 1 to 9 points more of the valence edge, in one made the lowest empty state another band's, and moved the d states' centre up by up to 0.4 eV and the anion's p down by up to 0.6 in the five where those were compared, while another choice of orbitals often changes a share by 10 to 60% of itself."}, "notes": ["Our DFT code projects the states on free atoms' orbitals, made orthogonal by Löwdin's method, and our own script averages over energy, so counts and shares are approximate.", "A shell's centre is the mean energy of the middle 80% of its filled states, over all its element's atoms, and its marks are the means around their 10% and 90% points. Its count includes its share of the bonds, so a formally empty shell has one too.", "Energies are from the Fermi level, and states are counted down to −17 eV. A shell may have gaps between its marks, so its centre is a mean and needn't be a level. Weight in a distant band can pull a mark far out, and the centre too.", "The U lowers the filled states of the shell that it acts on and raises the empty ones, so these figures depend on its size.", "Densities of states are of both spins, and are converged to about 5%, except beside narrow peaks and in dips. Those at the Fermi level are averaged over about 0.1 eV, so beside a steep edge they take in its tail.", "The rest of the states lies in shells that aren't named, such as most elements' outer s, or in no orbital, as between the atoms. Most metals' empty p shells aren't projected on, so their neighbours' counts and shares take in part of that weight.", "These states are calculated without spin–orbit coupling, which would split Br 4p and Tl 6p.", "The remaining notes are on the crystal's structure and ground state.", "r²SCAN+U+rVV10 can choose the wrong magnetic order, or give one to a crystal that really has none."], "caution": "The crystal's structure or ground state is in some doubt; see the notes after the results.", "structure": {"cell": {"a": 20.695, "b": 5.149, "c": 7.361, "beta": 105.37}, "sites": [["Tl", "4i", 0.3188, 0, 0.7668], ["Tl", "4i", 0.4239, 0, 0.3618], ["Cr", "2a", 0, 0, 0], ["Br", "2b", 0, 0.5, 0], ["Br", "4i", 0.0695, 0, 0.3378], ["Br", "4i", 0.1083, 0, 0.9037], ["Br", "4i", 0.2768, 0, 0.3091]], "relaxed_in": "r²SCAN+U+rVV10 (U = 1 eV on Cr)", "starting_structure": "a calculated one from the Alexandria database"}, "values": {"filled_shells": {"Tl 6s": {"electrons_per_atom": 1.9, "centre_eV": -3.65, "lower_mark_eV": -5.4, "upper_mark_eV": -0.5}, "Tl 6p": {"electrons_per_atom": 0.9, "centre_eV": null, "lower_mark_eV": null, "upper_mark_eV": -1.1}, "Cr 3d": {"electrons_per_atom": 4.6, "centre_eV": -2.75, "lower_mark_eV": -4.5, "upper_mark_eV": -1.1}, "Br 4p": {"electrons_per_atom": 5.3, "centre_eV": -2.05, "lower_mark_eV": -4.2, "upper_mark_eV": -0.8}}, "states_at_the_fermi_level_per_eV_per_atom": 0.16, "mean_states_per_eV_per_atom_in_ranges_from_the_fermi_level": {"−1.5 to 0 eV": 1.01, "−0.3 to 0 eV": 0.51, "0 to 0.3 eV": 0.08, "0 to 1.5 eV": 0.039}, "shares_at_the_fermi_level_percent": {"Br 4p": 53, "Tl 6s": 27, "Cr 3d": 15, "Tl 6p": 2, "the rest": 3}, "states_at_the_fermi_level_per_eV_per_atom_of_its_element": {"Tl 6s": 0.13, "Tl 6p": 0.008, "Cr 3d": 0.29, "Br 4p": 0.15}}, "ground_state": {"method": "r²SCAN+U+rVV10", "program": "our DFT code", "energy_above_hull_meV_per_atom": 58, "magnetic_order": "ferromagnetic", "kind_of_order_is_decided_in_this_method": false}, "notes_on_the_results": {"notes": ["Part of Tl 6p lies far down, among the s bands, which pull its lower mark down to −14.3 eV, and can pull its centre too, which comes out at −4.22 eV, so neither is given as a value.", "Within 1.5 eV of the Fermi level the density of states, per eV and atom and averaged over about 0.1 eV, is highest (1.82) at −1.10 eV. It stays above half of that from −2.12 to −0.88 eV, which reaches beyond those 1.5 eV. Within 1.5 eV of the Fermi level it is lowest (0.025) at +0.60 eV.", "The remaining notes are on the crystal's structure and ground state.", "The crystal's strongest bonds, judged by their lengths, formed layers before its relaxation, and now form a three-dimensional network.", "The magnetic order is undecided, since the lowest states are too close to rank with confidence.", "The electrons with a U may settle in several states, and this is the lowest that a search found in this cell.", "The crystal comes out as a metal with its U, which suits insulators: a U favours moments, and an order of charges or orbitals that would open a gap can be missed."]}, "run_times": {"this_property": ["Our DFT code, r²SCAN+U+rVV10 single point with density of states (12 atoms, 245 k-points, 1,690-point k-mesh for the density of states, spin-polarised): 7.2 min on 16 vCPUs (Intel Xeon)."]}}